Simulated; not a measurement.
{"formula": "ZrCuIn", "space_group": "P-62m", "property": "plasma frequency and Fermi velocity", "method": {"name": "r²SCAN", "program": "The DFT code and BoltzTraP2 26.3.1", "known_error": "In our tests on 28 metals, its plasma frequencies missed the measured ones by 13% in the median and were mostly too high, most of all in the magnets Fe and FeSn, at 1.7 and 2.6 times the measured."}, "notes": ["BoltzTraP2 interpolated the bands from 680 irreducible k-points. The sums over the Fermi surface are at 300 K, without spin–orbit coupling. The plasma frequency is Drude's, unscreened. All electrons are taken to have one mean free path λ, which isn't calculated. Correlations that make electrons heavier are left out."], "structure": {"cell": {"a": 6.896, "c": 4.026}, "sites": [["Zr", "3f", 0.4151, 0, 0], ["Cu", "1a", 0, 0, 0], ["Cu", "2d", "1/3", "2/3", 0.5], ["In", "3g", 0.7439, 0, 0.5]], "relaxed_in": "r²SCAN", "starting_structure": "a calculated one from the Alexandria database"}, "values": {"plasma_frequency_eV": 1.35, "rms_fermi_velocity_1e5_m_per_s": 1.82, "resistivity_times_mean_free_path_1e-16_ohm_m2": 55.5, "lowest_plasma_frequency_eV": 1.3, "highest_plasma_frequency_eV": 1.45, "resistivity_times_mean_free_path_along_best_axis_1e-16_ohm_m2": 55.2, "resistivity_times_mean_free_path_along_worst_axis_1e-16_ohm_m2": 55.7}, "ground_state": {"method": "r²SCAN", "program": "dft", "energy_above_hull_meV_per_atom": 17, "magnetic_order": "none"}, "notes_on_the_results": {"notes": ["The plasma frequency is 1.30 eV in the ab plane and 1.45 along c, with a root mean square of 1.35. On their own k-mesh, these sums have 0.39 states per eV and atom at the Fermi level.", "The resistivity times λ is 55.7 × 10⁻¹⁶ Ω m² in the ab plane and 55.2 along c, with a harmonic mean of 55.5.", "The remaining notes are on the crystal's structure and ground state.", "Another structure of this formula, one built by analogy with a form of ZrAuIn, in space group F-43m, lies 11 meV per atom below the crystal."]}, "run_times": {"this_property": ["r²SCAN single point with band energies (9 atoms, 360 k-points, bands at 56 k-points): 23 s on 4 vCPUs (Intel Xeon).", "r²SCAN single point with band energies, 6 runs (9 atoms, 360 k-points): from 12 s (bands at 126 k-points) to 47 s (bands at 320 k-points) on 16 vCPUs, summing to 3.1 min.", "BoltzTraP2, band interpolation and Boltzmann transport, 4 runs (9 atoms, 8 bands): from 4 s (56 irreducible k-points) to 8 s (680 irreducible k-points) on 4 vCPUs (AMD EPYC), summing to 20 s.", "Together these used 53 vCPU-minutes."]}}